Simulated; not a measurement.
{"formula": "Ti3Ta2Nb3", "space_group": "Immm", "property": "Bader charges", "method": {"name": "r²SCAN, with Bader's analysis of the density", "program": "our DFT code", "known_error": "In our tests on over 100 crystals, our DFT code's and VASP's mean charges of an element differed by 0.01 e in the median, and by about 0.3 e at most, in perchlorates, where our DFT code's match a calculation with all the electrons."}, "notes": ["Sites are numbered by element in the order of the structure's list, and are given only where an element's atoms differ by 0.05 e or more.", "A Bader charge is not an oxidation state: in a salt it's usually smaller, and in an alloy it also counts how the atoms share the space.", "Our own script averages the atoms' charges, and gives any maximum of the density on a bond between two like atoms of a non-metal or metalloid to those atoms.", "Electrons between the atoms, as in an electride, count as an atom's unless the density has a maximum there.", "The values leave out spin–orbit coupling.", "The remaining notes are on the crystal's structure and ground state.", "r²SCAN can give a metal moments that are too large, or that the real one lacks, and can choose the wrong order."], "caution": "The crystal's structure or ground state is in some doubt; see the notes after the results.", "structure": {"cell": {"a": 3.316, "b": 4.675, "c": 18.379}, "sites": [["Ti", "2a", 0, 0, 0], ["Ti", "4j", 0.5, 0, 0.3735], ["Ta", "4i", 0, 0, 0.2471], ["Nb", "2c", 0.5, 0.5, 0], ["Nb", "4j", 0.5, 0, 0.1244]], "relaxed_in": "r²SCAN", "starting_structure": "a calculated one from the Alexandria database"}, "values": {"mean_charges_e": {"Ti": 0.81, "Ta": -0.37, "Nb": -0.56}, "charges_of_unlike_sites_e": {"Ti1": 0.72, "Ti2": 0.85, "Nb1": -0.79, "Nb2": -0.45}, "mean_basin_volumes_Å3": {"Ti": 12.5, "Ta": 20.1, "Nb": 21.6}}, "ground_state": {"method": "r²SCAN", "program": "our DFT code", "energy_above_hull_meV_per_atom": 79, "magnetic_order": "antiferromagnetic"}, "notes_on_the_results": {"notes": ["The remaining notes are on the crystal's structure and ground state.", "In its magnetic order, a distortion strains the crystal by up to 1.1%, which is averaged out in the structure that is given."]}, "run_times": {"this_property": ["Our DFT code, r²SCAN single point with Bader charges (16 atoms, 392 k-points, spin-polarised): 48 s on 16 vCPUs (AMD EPYC)."]}}